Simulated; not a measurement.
{"film": "amorphous In–Ga–Zn oxide (In:Ga:Zn = 2:1:3)", "defect": "none", "method": "Plane-wave PAW DFT in VASP 6.6.1, with the potentials In_d, Ga_d_GW, Zn, O and H, at 450 eV, in a periodic amorphous cell of about 72 metal atoms, made self-consistent at the one k-point (¼, ¼, ¼). Each run begins with a rough one in PBEsol, which in a charged cell gives a BRMIX warning, as it starts from neutral atoms. Every run is a single point at a structure that r²SCAN relaxed in our DFT code, in a cell that a learned potential had quenched. r²SCAN and LAK are meta-GGAs, and HSE06 is a screened hybrid. A shift is a core electron's binding energy, as XPS sees it, less its element's mean in the perfect cell. An initial-state shift has no hole, and is that of the depth of r²SCAN's 1s level, for the metals too. A shift with the hole comes from the cost in total energy of taking an electron from one atom's O 1s, In 3d, Ga 2p or Zn 2p shell and out of the cell, while the valence electrons relax, without spin, and the atoms and the other core electrons are held. That cost less the 1s level's depth is set against its mean over eight O, or two atoms of that metal, drawn at random from the perfect cell, and the difference is added to the initial-state shift. So a cell's drawn atoms of one element have the same mean shift in every method, and the methods' agreement on the metals is partly by construction. The crystals were relaxed in r²SCAN in VASP, and then run likewise. In, Ga and Zn count as bonded to O within 2.65, 2.35 and 2.5 Å, and to H within 2.45, 2.2 and 2.25, and H to O within 1.3.", "film's_making": "The film is modelled by 7 cubic, periodic and stoichiometric cells of 162 atoms, with no surface and no hydrogen of their own. A learned potential cooled each from a melt, at 10 K/ps from 1,900 to 700 K, at no pressure. 3 more of this film's cells were dropped for beginning to crystallise. r²SCAN relaxed the cells to zero pressure, though a cube keeps a shear stress of about 1 GPa, and aged them: it put a vacancy (neutral, and +2) or a proton at each O, or a hydride beside each metal atom, relaxed, undid that and relaxed again, and kept any form that was over 0.04 eV lower with no O–O or metal–metal bond. A wider search can still find lower ones. A sputtered or ALD film isn't made so, and its structure may differ.", "known_errors": "An initial-state shift can have the wrong sign beside a defect: in our first 450 or so defects, r²SCAN's hole added 0.4 to 1.0 eV at a hydroxyl, and took 0.3 to 1.0 eV from a metal with trapped electrons, 0.2 ± 0.1 from a hydride's metal and 0.1 ± 0.2 from an O beside a vacancy. Beside a charged defect that was alone, with no free carriers, the shifts would be roughly 0.2 eV higher for each positive charge and lower for each negative one, which can be 100% of them, and that isn't added. The few drawn atoms leave the zero of the shifts with a hole unsure by about 0.04 eV, or 8% of a shift of 0.5 eV. In five defects' cells, a cutoff of 600 eV or four k-points moved r²SCAN's shifts by at most 0.01 eV, or 2% of their mean size. Between gases, such shifts were within about 5% of those of PySCF with all electrons, though each metal had only two or three gases. No larger cell was tried, and no second code has repeated a film.", "lab_check": "Against hydroxyls' measured O 1s shifts in eight crystalline hydroxides and oxyhydroxides, r²SCAN's were 14% (0.16 eV) off on average, mostly too small, which passes our bar of 25%. LAK's and HSE06's were 12% off. In amorphous InGaZnO₄, ZnGa₂O₄ and ZnAl₂O₄, seven separations of O 1s from a metal's line, less the same in that metal's own oxide, were 92% (0.23 eV) off in r²SCAN, which misses that bar, though the sources themselves scatter by 0.1 to 0.3 eV. The shifts of metal–metal bonds in GaSe and InSe had the right sign and were 33% too small, but are too few for a test. No shift at a vacancy or a hydride was checked.", "summary_of": "XPS shifts", "density_g/cm³": 6.06, "cells": 7, "the Ga 2p shift of an atom drawn at random, with the hole, in eV": {"values": 14, "mean": {"r²SCAN": 0.02, "LAK": 0.02, "HSE06": 0.02}, "standard_deviation": {"r²SCAN": 0.2, "LAK": 0.2, "HSE06": 0.21}, "least": {"r²SCAN": -0.3, "LAK": -0.3, "HSE06": -0.32}, "most": {"r²SCAN": 0.33, "LAK": 0.34, "HSE06": 0.35}, "mean_by_the_atom's_neighbours,_or_for_a_hydroxyl's_H_by_its_O's": {"4 O (9 values)": {"r²SCAN": 0.09, "LAK": 0.08, "HSE06": 0.09}, "5 O (5 values)": {"r²SCAN": -0.09, "LAK": -0.08, "HSE06": -0.1}}}, "the In 3d shift of an atom drawn at random, with the hole, in eV": {"values": 14, "mean": {"r²SCAN": -0.05, "LAK": -0.05, "HSE06": -0.05}, "standard_deviation": {"r²SCAN": 0.29, "LAK": 0.29, "HSE06": 0.3}, "least": {"r²SCAN": -0.7, "LAK": -0.71, "HSE06": -0.74}, "most": {"r²SCAN": 0.31, "LAK": 0.31, "HSE06": 0.3}, "mean_by_the_atom's_neighbours,_or_for_a_hydroxyl's_H_by_its_O's": {"5 O (4 values)": {"r²SCAN": 0.08, "LAK": 0.08, "HSE06": 0.09}, "6 O (9 values)": {"r²SCAN": -0.09, "LAK": -0.09, "HSE06": -0.1}}}, "the O 1s shift of an atom drawn at random, with the hole, in eV": {"values": 56, "mean": {"r²SCAN": 0.02, "LAK": 0.02, "HSE06": 0.02}, "standard_deviation": {"r²SCAN": 0.4, "LAK": 0.41, "HSE06": 0.42}, "least": {"r²SCAN": -1.12, "LAK": -1.17, "HSE06": -1.18}, "most": {"r²SCAN": 0.82, "LAK": 0.83, "HSE06": 0.86}, "mean_by_the_atom's_neighbours,_or_for_a_hydroxyl's_H_by_its_O's": {"GaZn2 (3 values)": {"r²SCAN": -0.06, "LAK": -0.05, "HSE06": -0.08}, "GaZn3 (3 values)": {"r²SCAN": 0.38, "LAK": 0.38, "HSE06": 0.39}, "In2GaZn (5 values)": {"r²SCAN": 0.09, "LAK": 0.09, "HSE06": 0.1}, "In2Zn2 (8 values)": {"r²SCAN": -0.07, "LAK": -0.07, "HSE06": -0.07}, "In3Zn (6 values)": {"r²SCAN": -0.15, "LAK": -0.15, "HSE06": -0.14}, "InGaZn (4 values)": {"r²SCAN": 0.06, "LAK": 0.07, "HSE06": 0.06}, "InGaZn2 (11 values)": {"r²SCAN": 0.21, "LAK": 0.21, "HSE06": 0.21}, "InZn3 (4 values)": {"r²SCAN": -0.28, "LAK": -0.31, "HSE06": -0.3}}}, "the Zn 2p shift of an atom drawn at random, with the hole, in eV": {"values": 14, "mean": {"r²SCAN": 0.11, "LAK": 0.11, "HSE06": 0.11}, "standard_deviation": {"r²SCAN": 0.29, "LAK": 0.3, "HSE06": 0.3}, "least": {"r²SCAN": -0.3, "LAK": -0.29, "HSE06": -0.32}, "most": {"r²SCAN": 0.87, "LAK": 0.9, "HSE06": 0.9}, "mean_by_the_atom's_neighbours,_or_for_a_hydroxyl's_H_by_its_O's": {"4 O (11 values)": {"r²SCAN": 0.16, "LAK": 0.16, "HSE06": 0.17}, "5 O (3 values)": {"r²SCAN": -0.1, "LAK": -0.1, "HSE06": -0.11}}}, "the binding energy of O 1s less Ga 2p's, less the same in crystalline β-Ga₂O₃, in eV": {"values": 7, "mean": {"r²SCAN": -0.36, "LAK": -0.36, "HSE06": -0.37}, "standard_deviation": {"r²SCAN": 0.13, "LAK": 0.14, "HSE06": 0.13}, "least": {"r²SCAN": -0.56, "LAK": -0.55, "HSE06": -0.56}, "most": {"r²SCAN": -0.22, "LAK": -0.2, "HSE06": -0.24}}, "the binding energy of O 1s less In 3d's, less the same in crystalline In₂O₃, in eV": {"values": 7, "mean": {"r²SCAN": 0.05, "LAK": 0.04, "HSE06": 0.02}, "standard_deviation": {"r²SCAN": 0.07, "LAK": 0.07, "HSE06": 0.07}, "least": {"r²SCAN": -0.07, "LAK": -0.08, "HSE06": -0.1}, "most": {"r²SCAN": 0.13, "LAK": 0.12, "HSE06": 0.11}}, "the binding energy of O 1s less Zn 2p's, less the same in crystalline ZnO, in eV": {"values": 7, "mean": {"r²SCAN": -0.39, "LAK": -0.39, "HSE06": -0.35}, "standard_deviation": {"r²SCAN": 0.07, "LAK": 0.08, "HSE06": 0.06}, "least": {"r²SCAN": -0.51, "LAK": -0.51, "HSE06": -0.45}, "most": {"r²SCAN": -0.31, "LAK": -0.3, "HSE06": -0.29}}}